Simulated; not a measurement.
{"material": "amorphous Si₄₆H₂₇C₁₄N₁₃ at 2.032 g/cm³", "nominal_atomic_percent": {"C": 14.0, "H": 27.0, "N": 13.0, "Si": 46.0}, "how_its_cells_were_made": "Learned potentials (NEPs) cooled 6 melts of about 123 atoms (starting temperature 3200 to 3600 K) at 7 to 7.9 K/ps, at the stated density. Of several coolings of each, the amorphous one of lowest energy was annealed by the learned potential PET-MAD. The amorphous ones were 2 from NEP89 and 4 from the NEP fitted to PBEsol. VASP, in r²SCAN+rVV10 without spin, then relaxed each glass's atoms at 0 K. Springs hindered gas molecules from forming while it was hot. The density is an input. So fast a quench leaves far more dangling bonds than a real film has, and the composition may really crystallise or unmix.", "remarks": ["Some of these results are doubtful; see the notes after them."], "cell": "Number 5 of 6. One cell's values scatter about the glass's.", "atoms_in_the_cell": {"C": 17, "H": 32, "N": 16, "Si": 56}, "structure": {"method": "A learned potential's quench, last relaxed in r²SCAN+rVV10 by our DFT code.", "cubic_cell_side_angstrom": 11.844, "positions_angstrom": {"C": [[11.01, 7.78, 5.91], [1.36, 0.6, 8.72], [0.37, 10.05, 1.24], [11.03, 10.23, 4.08], [0.86, 2.78, 6.56], [1.2, 7.16, 7.95], [7.83, 9.77, 4.15], [10.78, 2.62, 4.04], [8.01, 7.48, 5.91], [2.15, 10.51, 3.24], [8.85, 0.53, 4.95], [0.74, 7.66, 3.25], [10.8, 5.06, 2.23], [5.89, 0.49, 4.91], [6.4, 9.73, 6.96], [6.95, 11.65, 2.15], [9.6, 7.59, 3.23]], "H": [[2.48, 6.82, 5.08], [2.06, 9.32, 11.05], [3.71, 1.87, 9.38], [7.36, 3.34, 11.48], [5.5, 9.3, 9.58], [2.53, 9.65, 8.19], [10.27, 9.63, 11.08], [9.16, 1.26, 9.61], [4.13, 8.06, 7.44], [1.76, 1.61, 3.25], [8.72, 1.81, 2.56], [6.08, 6.36, 11.03], [5.37, 1.33, 0.45], [7.89, 10.9, 11.48], [8.25, 7.71, 0.73], [11.38, 7.71, 10.06], [2.71, 8.4, 1.4], [7.3, 3.86, 4.05], [2.84, 5.87, 2.91], [6.08, 5.77, 4.73], [0.49, 5.82, 11.19], [3.86, 11.3, 9.36], [4.83, 2.35, 8.01], [1.27, 2.51, 10.73], [1.37, 4.26, 0.91], [7.85, 9.89, 9.33], [5.85, 9.73, 0.46], [2.89, 5.58, 9.66], [4.78, 0.15, 7.39], [8.6, 0.54, 7.78], [7.68, 3.08, 9.03], [4.21, 5.93, 5.83]], "N": [[9.88, 7.51, 8.14], [7.54, 2.96, 4.45], [9.41, 10.12, 6.57], [11.39, 0.5, 6.24], [2.33, 0.38, 5.61], [10.96, 7.61, 0.74], [9.68, 2.74, 6.66], [11.07, 4.99, 7.52], [9.35, 9.94, 1.62], [4.15, 10.04, 5.61], [8.31, 5.15, 7.52], [9.84, 5.2, 5.07], [11.76, 9.78, 8.16], [1.47, 9.38, 5.81], [7.14, 7.39, 8.78], [0.9, 4.81, 4.37]], "Si": [[4.68, 1.06, 3.53], [2.16, 5.69, 8.36], [10.35, 3.31, 11.25], [7.06, 4.3, 8.42], [9.58, 6.96, 5.0], [2.69, 1.71, 4.45], [1.41, 8.91, 7.54], [1.31, 10.54, 11.52], [5.3, 11.18, 6.28], [11.09, 6.95, 2.33], [4.95, 8.65, 6.33], [3.52, 4.88, 6.61], [10.44, 8.97, 7.33], [0.54, 3.95, 7.99], [0.22, 11.02, 9.37], [8.12, 7.14, 2.11], [5.62, 10.21, 1.86], [1.91, 3.71, 5.35], [11.11, 2.16, 5.83], [6.14, 1.46, 1.73], [3.53, 11.31, 2.15], [2.55, 10.52, 5.09], [6.71, 9.13, 8.74], [8.98, 4.98, 1.51], [8.35, 6.89, 7.63], [9.77, 1.3, 0.81], [7.89, 2.93, 0.98], [6.53, 2.14, 5.64], [5.28, 3.45, 7.11], [1.61, 8.97, 2.22], [6.3, 7.19, 5.11], [0.35, 11.15, 2.8], [0.01, 3.77, 1.24], [11.04, 4.47, 3.99], [8.47, 1.45, 6.63], [9.48, 9.46, 3.29], [7.39, 11.56, 4.03], [11.4, 6.7, 7.41], [2.45, 0.61, 0.26], [8.99, 2.11, 3.99], [1.18, 0.91, 6.84], [9.2, 5.38, 10.99], [10.65, 9.31, 0.63], [6.61, 8.57, 3.26], [1.79, 6.27, 3.9], [11.15, 6.72, 11.11], [0.21, 8.73, 4.78], [10.27, 11.25, 5.48], [7.95, 9.36, 5.95], [0.47, 2.15, 9.52], [7.05, 6.07, 9.94], [3.01, 0.61, 9.76], [9.65, 4.47, 6.69], [8.35, 11.22, 1.01], [10.41, 0.94, 10.35], [11.56, 1.71, 2.47]]}}, "density": {"method": "It's an input.", "g_per_cm3": 2.03}, "pressure": {"method": "The static pressure at that density, in r²SCAN+rVV10 by our DFT code.", "known_error": "It was within 1.5 GPa of VASP's in 19 films. It depends on the quench, and isn't a prediction of a deposited film's stress.", "gpa": -1.5}, "thermal_conductivity": {"method": "Calculated by the harmonic theory of Allen and Feldman, in r²SCAN+rVV10 without spin, by our plane-wave PAW DFT code. That relaxed the cell's atoms again at its volume, to 0.003 eV/Å, and found its force constants by perturbation theory, at 500 eV and the k-point (¼, ¼, ¼). They were interpolated to 4×4×4 wavevectors, with the long-ranged forces of the Born charges. A mode's diffusivity sums its couplings to the others by the heat flux, and we gave that sum's delta function a Gaussian's standard deviation of 1.5 meV, which is four spacings of the lower half of the modes. The modes have Bose–Einstein statistics, and the structure is frozen at every temperature. Anharmonicity, the long free paths of sound waves, any electrons' heat and a film's interfaces are left out.", "known_error": "It failed its check, and can read far too low. For 17 films of silicon nitride, silicon and carbon at room temperature, it gave a median 0.7 of the measured value, and 0.4 to 1.0 for eight in ten. It told them apart no better than one constant does. Hydrogenated silicon came out at a third of the measured value, and a bulk diamond-like carbon at under a tenth. Three carbon films read 0.8 to 1.5 at room temperature, and 0.4 to 0.9 at 100 K.", "at_300_k_w_per_m_k": 0.581, "along_x_y_and_z_at_300_k_w_per_m_k": [0.568, 0.795, 0.381], "by_temperature_w_per_m_k": {"100 K": 0.274, "150 K": 0.393, "200 K": 0.477, "250 K": 0.537, "300 K": 0.581, "400 K": 0.639, "500 K": 0.673, "600 K": 0.694}}, "dielectric_response": {"method": "Perturbation theory in r²SCAN+rVV10 by our DFT code, on a shifted 2×2×2 mesh, with the ions' part from the harmonic modes at Γ. One soft mode can dominate that part in a cell.", "known_error": "These weren't checked against measurements, and defect levels in a quenched cell's gap can inflate them. In 16 cells the electronic constant was a median 7% above that of a method in VASP, and the static one 11%. In this cell, the program warned that the k-points may be too few for this response.", "electronic_dielectric_constant": 7.06, "static_dielectric_constant": 9.72, "mean_born_charges_e": {"C": -2.48, "H": -0.46, "N": -2.71, "Si": 1.79}}, "notes_on_the_results": {"remarks": ["The cells together hold free molecules, which a real film might lose: 1 CH4."]}, "run_times": ["r²SCAN+rVV10 relaxation, perturbation theory with a field and Allen–Feldman sums in our DFT code (121 atoms): 1,630 s on 16 vCPUs (AMD EPYC)."]}